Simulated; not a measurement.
{"formula": "HfTi5C5", "space_group": "C2/m", "property": "Bader charges", "method": {"name": "r²SCAN, with Bader's analysis of the density", "program": "our DFT code", "known_error": "In our tests on over 100 crystals, our DFT code's and VASP's mean charges of an element differed by 0.01 e in the median, and by about 0.3 e at most, in perchlorates, where our DFT code's match a calculation with all the electrons."}, "notes": ["Sites are numbered by element in the order of the structure's list, and are given only where an element's atoms differ by 0.05 e or more.", "A Bader charge is not an oxidation state: in a salt it's usually smaller, and in an alloy it also counts how the atoms share the space.", "Our own script averages the atoms' charges, and gives any maximum of the density on a bond between two like atoms of a non-metal or metalloid to those atoms.", "Electrons between the atoms, as in an electride, count as an atom's unless the density has a maximum there.", "The values leave out spin–orbit coupling."], "values": {"mean_charges_e": {"Hf": 2.02, "Ti": 1.57, "C": -1.97}, "charges_of_unlike_sites_e": {"Ti1": 1.33, "Ti2": 1.65, "Ti3": 1.61}, "mean_basin_volumes_Å3": {"Hf": 10.4, "Ti": 10.0, "C": 13.4}}, "structure": {"cell": {"a": 9.813, "b": 4.397, "c": 6.217, "beta": 108.45}, "sites": [["Hf", "2a", 0, 0, 0], ["Ti", "2c", 0, 0, 0.5], ["Ti", "4i", 0.3226, 0, 0.6693], ["Ti", "4i", 0.3287, 0, 0.1532], ["C", "2b", 0, 0.5, 0], ["C", "4i", 0.1696, 0, 0.8277], ["C", "4i", 0.1704, 0, 0.3435]], "relaxed_in": "r²SCAN", "starting_structure": "a calculated one from the Alexandria database"}, "ground_state": {"method": "r²SCAN", "program": "our DFT code", "energy_above_hull_meV_per_atom": 75, "magnetic_order": "none"}, "run_times": {"this_property": ["Our DFT code, r²SCAN single point with Bader charges (11 atoms, 810 k-points): 16 s on 16 vCPUs (AMD EPYC)."]}}